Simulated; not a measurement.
{"formula": "GdIr2", "space_group": "Fd-3m", "property": "relaxed structure and ground state", "method": {"name": "rev-vdW-DF2", "program": "VASP 6.6.1", "in_general": "The crystal is relaxed with density functional theory in VASP, a plane-wave PAW code, using rev-vdW-DF2, a nonlocal van der Waals functional, with spin. DFT starts from a learned potential's guess (PET-MAD or PET-OMat) where that lies near the starting structure, and from the starting structure too where the guess goes far. A few collinear magnetic orders are tried wherever a moment survives, and the relaxation keeps the starting symmetry unless such an order lowers it. All this is at 0 K, for perfectly ordered crystals, without zero-point energy, spin–orbit coupling or a Hubbard U. VASP gives the energies, forces and stresses, and our own optimiser moves the atoms and the cell, with the stress corrected for the finite cutoff."}, "caution": "Some of these results are doubtful; see the notes after them.", "values": {"volume_Å3_per_atom": 18.06, "density_g_per_cm3": 16.6, "formation_energy_eV_per_atom": -0.795, "band_gap_eV": 0.0, "magnetic_order": "ferromagnetic", "net_spin_moment_μB_per_formula_unit": 7.02, "largest_atomic_spin_moment_μB": 6.97}, "structure": {"origin_choice": 2, "cell": {"a": 7.569}, "sites": [["Gd", "8a", 0.125, 0.125, 0.125], ["Ir", "16d", 0.5, 0.5, 0.5]], "relaxed_in": "rev-vdW-DF2", "starting_structure": "a measured one from the Crystallography Open Database", "before_relaxation": {"space_group": "Fd-3m", "origin_choice": 2, "cell": {"a": 7.55}, "sites": [["Gd", "8a", 0.125, 0.125, 0.125], ["Ir", "16d", 0.5, 0.5, 0.5]]}}, "measured": ["Measured at an unlisted temperature: a = 7.550 Å (Compton and Matthias, Acta Crystallographica 12, 651, 1959; COD 2310173). The relaxed volume is 0.8% larger."], "notes_on_the_results": {"notes": ["Relaxed GdIr₂: space group Fd-3m, 6 atoms in the primitive cell, 18.06 Å³ per atom, 16.60 g/cm³", "Neighbours: Gd has 12 Ir at 3.14 Å and 4 Gd at 3.28 Å. Ir has 6 Ir at 2.68 Å and 6 Gd at 3.14 Å [icosahedron].", "Formation energy: −0.795 eV per atom, from hcp Gd (space group P6_3/mmc, antiferromagnetic in rev-vdW-DF2, unlike the real metal) and fcc Ir (space group Fm-3m).", "Magnetism: undecided, since the lowest states are too close to rank with confidence. One has opposed spins and no net moment, and the results here are for another, which is ferromagnetic, with a net moment of 7.02 μB per formula unit (μ₀M = 1.510 T). The moments within atomic spheres, whose radii are about 0.4 of each atom's shortest bond and so grow with it, are Gd 6.97 μB.", "This is the lowest state found from five collinear starts. On the structure relaxed from parallel spins, rougher runs with fewer k-points give the states these energies in meV per Gd, by the share of Gd–Gd pairs that are opposed: parallel, 0; 3/4 at 3.28 Å, +4.8; half at 3.28 Å, +5.7; 1/4 at 3.28 Å, +6.6; all at 3.28 Å, +8.1. With the full k-points, and relaxed only where that promised a gain, the best other state lies 5.1 meV per Gd higher.", "Band gap (rev-vdW-DF2): none, so it is a metal. The density of states at the Fermi level, averaged over about 0.1 eV, is 0.48 per eV per atom. Its spin polarisation is 4%, in favour of the majority spin."]}, "run_times": {"this_calculation": ["VASP, rev-vdW-DF2 single point, 9 runs (spin-polarised): from 62 s (6 atoms, 6×6×6 k-mesh, light settings) to 12 min (12 atoms, 256 k-points) on 16 vCPUs, summing to 33 min.", "The learned potential PET-OMat, finite-difference Hessian to precondition DFT's relaxation (6 atoms): 9 s on 4 vCPUs (AMD EPYC).", "VASP, rev-vdW-DF2 relaxation (6 atoms, 6×6×6 k-mesh, spin-polarised, 3 steps): 3.3 min on 16 vCPUs (Intel Xeon).", "VASP, rev-vdW-DF2 single point with band energies (6 atoms, 8×8×8 k-mesh, bands at 45 k-points, spin-polarised): 2.4 min on 16 vCPUs (Intel Xeon).", "Together these used 10 vCPU-hours."]}}